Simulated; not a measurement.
{"formula": "W2CoIr5", "space_group": "Amm2", "property": "magnetic ground state among collinear orders", "method": {"name": "r²SCAN", "program": "dft", "known_error": "On metals of V to Ni other than oxides and halides in our tests, it told rightly whether a magnet has a net moment or is an antiferromagnet in 82 of 96, made strong magnets' net moments 14% too large on average, and gave moments to 13 of 22 that have no magnetic order. Its competing phases and elements may have used any of our builds. Put on one zero, their energies agreed within 0.13 meV per atom in nine of ten, but about one magnetic run in fifty ended in another state."}, "notes": ["The moments are spins alone, and a site's is that within a sphere whose radius is about 0.4 of its atom's shortest bond.", "A label such as Ir1 counts that element's sites, in the structure's order.", "The values with spin–orbit coupling rest on a further run, with no atom moved and the spins started along c. All the others leave it out.", "r²SCAN puts the magnetic metals Cr, Fe and Co too low in energy beside many of their compounds, so one that has been made can seem unstable, most of all where that element is among its competing phases.", "Plain r²SCAN's moments in the antiferromagnetic metals that we tested were about right where the measured ones are large, but 1 to 2 μB too high where those are about 2 μB or less. Plain r²SCAN also gives moments, small or large, to many metals that have no magnetic order."], "caution": "Some of these results are doubtful; see the notes after them.", "structure": {"cell": {"a": 4.364, "b": 5.468, "c": 9.454}, "sites": [["W", "2a", 0, 0, 0], ["W", "2b", 0.5, 0, 0.3375], ["Co", "2a", 0, 0, 0.5002], ["Ir", "2b", 0.5, 0, 0.8307], ["Ir", "4d", 0, 0.2485, 0.7522], ["Ir", "4e", 0.5, 0.2467, 0.5793]], "relaxed_in": "r²SCAN", "starting_structure": "a calculated one from the Open Quantum Materials Database"}, "values": {"magnetic_order": "antiferromagnetic", "kind_of_order_is_decided_in_this_method": true, "net_moment_μB_per_formula_unit": 0.0, "site_moments_μB": {"Co": [1.66, -1.66], "Ir1": [0.05, -0.05], "Ir2": [0.04, -0.04], "Ir3": [0.07, -0.07]}, "with_spin_orbit": {"sizes_of_spin_moments_μB": {"Co": 1.66}}, "without_it_on_the_same_k_points": {"sizes_of_spin_moments_μB": {"Co": 1.67}}, "list_of_orders": [{"order": "the ground state's order (spins opposed in none of the Co–Co pairs at 4.36 Å and 2/3 at 5.47 Å)", "energy_meV_per_magnetic_atom": -13.9}, {"order": "parallel spins", "energy_meV_per_magnetic_atom": 0}, {"order": "spins opposed in all of the Co–Co pairs at 4.36 Å and 2/3 at 5.47 Å", "energy_meV_per_magnetic_atom": 0.4}, {"order": "spins opposed in all of the Co–Co pairs at 4.36 Å and none at 5.47 Å", "energy_meV_per_magnetic_atom": 52}]}, "ground_state": {"method": "r²SCAN", "program": "dft", "energy_above_hull_meV_per_atom": 18}, "notes_on_the_results": {"notes": ["By their coarse meshes of k-points, the list's energies can be several meV off.", "Spins are parallel out to 4.36 Å, and opposed in 2/3 of the Co–Co pairs at 5.46 Å and in 2/3 at 6.99 Å. The spins form alternating (001) layers, 4.7 Å apart.", "This is the lowest state found from eight collinear starts. The list's distances and energies, per Co, are from rougher runs with fewer k-points, on the structure relaxed from parallel spins. With the two compared states relaxed and with the full k-points, this state lies 18.1 meV per Co below parallel spins. The list leaves out further states, from +29 up."]}}